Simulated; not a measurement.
{"formula": "Mn7Ti(PO4)12", "space_group": "P1", "property": "orbital make-up of the electronic states", "method": {"name": "r²SCAN+U (U = 1.7 eV on Mn and 1.4 eV on Ti), with Löwdin's projections of the states", "program": "our DFT code", "known_error": "In our tests on eleven compounds of Cr to Ni, VASP's U, which acts on other orbitals than our DFT code's, gave the d states 1 to 9 points more of the valence edge, in one made the lowest empty state another band's, and moved the d states' centre up by up to 0.4 eV and the anion's p down by up to 0.6 in the five where those were compared, while another choice of orbitals often changes a share by 10 to 60% of itself."}, "notes": ["Our DFT code projects the states on free atoms' orbitals, made orthogonal by Löwdin's method, and our own script averages over energy, so counts and shares are approximate.", "A shell's centre is the mean energy of the middle 80% of its filled states, over all its element's atoms, and its marks are the means around their 10% and 90% points. Its count includes its share of the bonds, so a formally empty shell has one too.", "What a shell has below the lowest energy that is counted, as in the 2s bands of N, O and F, is left out, so its count can be short.", "Energies are from the Fermi level, and states are counted down to −12 eV. A shell may have gaps between its marks, so its centre is a mean and needn't be a level. Weight in a distant band can pull a mark far out, and the centre too.", "The U lowers the filled states of the shell that it acts on and raises the empty ones, so these figures depend on its size.", "Densities of states are of both spins, and are converged to about 5%, except beside narrow peaks and in dips. Those at the Fermi level are averaged over about 0.1 eV, so beside a steep edge they take in its tail.", "The rest of the states lies in shells that aren't named, such as most elements' outer s, or in no orbital, as between the atoms. Most metals' empty p shells aren't projected on, so their neighbours' counts and shares take in part of that weight.", "The remaining notes are on the crystal's structure and ground state.", "r²SCAN+U can choose the wrong magnetic order, or give one to a crystal that really has none."], "caution": "The crystal's structure or ground state is in some doubt; see the notes after the results.", "structure": {"cell": {"a": 8.388, "b": 8.152, "c": 11.459, "alpha": 91.01, "beta": 90.05, "gamma": 90.09}, "sites": [["Mn", "1a", 0, 0, 0], ["Mn", "1a", 0.0053, 0.5077, 0.2659], ["Mn", "1a", 0.4449, 0.5048, 0.4997], ["Mn", "1a", 0.5022, 0.007, 0.2626], ["Mn", "1a", 0.5078, 0.4976, 0.0026], ["Mn", "1a", 0.9462, 0.0033, 0.4958], ["Mn", "1a", 0.9445, 0.5046, 0.7671], ["Ti", "1a", 0.4519, 0.0052, 0.7587], ["P", "1a", 0.0816, 0.8619, 0.7296], ["P", "1a", 0.09, 0.3633, 0.5279], ["P", "1a", 0.2235, 0.2953, 0.8762], ["P", "1a", 0.2271, 0.7903, 0.375], ["P", "1a", 0.3558, 0.8575, 0.0292], ["P", "1a", 0.3558, 0.36, 0.2349], ["P", "1a", 0.5975, 0.1536, 0.5232], ["P", "1a", 0.5903, 0.6344, 0.7399], ["P", "1a", 0.7232, 0.7202, 0.3895], ["P", "1a", 0.7288, 0.2235, 0.8946], ["P", "1a", 0.8613, 0.144, 0.2353], ["P", "1a", 0.8549, 0.6493, 0.0312], ["O", "1a", 0.046, 0.8911, 0.859], ["O", "1a", 0.0323, 0.4695, 0.4264], ["O", "1a", 0.0457, 0.6831, 0.6978], ["O", "1a", 0.0964, 0.1808, 0.4903], ["O", "1a", 0.1052, 0.1807, 0.9351], ["O", "1a", 0.1497, 0.6868, 0.2756], ["O", "1a", 0.1435, 0.4485, 0.8309], ["O", "1a", 0.1033, 0.8458, 0.4661], ["O", "1a", 0.1749, 0.3758, 0.215], ["O", "1a", 0.1896, 0.9131, 0.0667], ["O", "1a", 0.2603, 0.8911, 0.7096], ["O", "1a", 0.2552, 0.4229, 0.5659], ["O", "1a", 0.3475, 0.3419, 0.9685], ["O", "1a", 0.304, 0.9414, 0.3219], ["O", "1a", 0.2988, 0.1943, 0.7759], ["O", "1a", 0.3494, 0.6933, 0.4432], ["O", "1a", 0.3974, 0.1834, 0.197], ["O", "1a", 0.3551, 0.6741, -0.0061], ["O", "1a", 0.3936, 0.3918, 0.3627], ["O", "1a", 0.4052, 0.9558, 0.9229], ["O", "1a", 0.4721, 0.6207, 0.639], ["O", "1a", 0.5145, 0.0284, 0.6009], ["O", "1a", 0.4743, 0.8827, 0.1283], ["O", "1a", 0.4558, 0.4791, 0.1619], ["O", "1a", 0.5354, 0.5277, 0.8411], ["O", "1a", 0.5506, 0.1254, 0.3967], ["O", "1a", 0.5918, 0.8166, 0.7776], ["O", "1a", 0.5482, 0.3252, 0.5645], ["O", "1a", 0.6024, 0.824, 0.3246], ["O", "1a", 0.6559, 0.3234, 0.997], ["O", "1a", 0.6019, 0.1641, 0.8076], ["O", "1a", 0.6438, 0.5706, 0.4425], ["O", "1a", 0.6948, 0.0888, 0.1971], ["O", "1a", 0.6737, 0.6357, 0.0503], ["O", "1a", 0.7801, 0.1465, 0.5331], ["O", "1a", 0.7545, 0.5788, 0.6977], ["O", "1a", 0.8454, 0.6623, 0.299], ["O", "1a", 0.8036, 0.0683, 0.9444], ["O", "1a", 0.7986, 0.8249, 0.4892], ["O", "1a", 0.8528, 0.3187, 0.8273], ["O", "1a", 0.8584, 0.3269, 0.2735], ["O", "1a", 0.8967, 0.8266, 0.0685], ["O", "1a", 0.8921, 0.6226, 0.9025], ["O", "1a", 0.9204, 0.0357, 0.3343], ["O", "1a", 0.9797, 0.9789, 0.657], ["O", "1a", 0.9778, 0.3798, 0.6316], ["O", "1a", 0.9533, 0.5306, 0.1053], ["O", "1a", 0.9771, 0.1277, 0.133]], "relaxed_in": "r²SCAN+U (U = 1.7 eV on Mn and 1.4 eV on Ti)", "starting_structure": "a calculated one from the Materials Project"}, "values": {"filled_shells": {"Mn 3d": {"electrons_per_atom": 4.7, "centre_eV": -4.22, "lower_mark_eV": -6.7, "upper_mark_eV": -1.2}, "Ti 3d": {"electrons_per_atom": 1.9, "centre_eV": -3.99, "lower_mark_eV": -7.1, "upper_mark_eV": -1.1}, "P 3p": {"electrons_per_atom": 1.0, "centre_eV": -5.14, "lower_mark_eV": -6.6, "upper_mark_eV": -2.1}, "O 2p": {"electrons_per_atom": 4.9, "centre_eV": -2.95, "lower_mark_eV": -6.8, "upper_mark_eV": -0.5}}, "states_at_the_fermi_level_per_eV_per_atom": 0.27, "mean_states_per_eV_per_atom_in_ranges_from_the_fermi_level": {"−1.5 to 0 eV": 0.74, "−0.3 to 0 eV": 0.64, "0 to 0.3 eV": 0.2, "0 to 1.5 eV": 0.039}, "shares_at_the_fermi_level_percent": {"O 2p": 95, "Mn 3d": 3, "the rest": 1}, "states_at_the_fermi_level_per_eV_per_atom_of_its_element": {"Mn 3d": 0.085, "Ti 3d": 0.024, "P 3p": 0.003, "O 2p": 0.36}}, "ground_state": {"method": "r²SCAN+U", "program": "our DFT code", "energy_above_hull_meV_per_atom": 85, "magnetic_order": "ferrimagnetic", "kind_of_order_is_decided_in_this_method": false}, "notes_on_the_results": {"notes": ["Within 1.5 eV of the Fermi level the density of states, per eV and atom and averaged over about 0.1 eV, is highest (0.97) at −0.45 eV. Within 1.5 eV of the Fermi level it is lowest (0.000) at +1.15 eV.", "The remaining notes are on the crystal's structure and ground state.", "The crystal's relaxation moved far from the starting structure.", "The magnetic order is undecided, since the lowest states are too close to rank with confidence.", "The electrons with a U may settle in several states, and this is the lowest that a search found in this cell.", "The ground state's Fermi level lies about 0.2 eV below a gap of about 1.8 eV, with 4 holes between them for every 68 atoms.", "The crystal comes out as a metal with its U, which suits insulators: a U favours moments, and an order of charges or orbitals that would open a gap can be missed."]}, "run_times": {"this_property": ["Our DFT code, r²SCAN+U single point with density of states (68 atoms, 75 k-points, 384-point k-mesh for the density of states, spin-polarised): 90 min on 16 vCPUs (Intel Xeon)."]}}